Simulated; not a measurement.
{"formula": "MnPdAuZn", "space_group": "I-4m2", "property": "orbital make-up of the electronic states", "method": {"name": "r²SCAN, with Löwdin's projections of the states", "program": "our DFT code", "known_error": "In our tests on 61 crystals, our DFT code and VASP agreed within 0.05 eV on a centre and 1 point on a share nine times in ten, but another choice of orbitals often changes a share by 10 to 60% of itself, and typically moves a centre by 0.1 eV, or by 0.3 for an early metal's d and 0.7 for a metal's p."}, "notes": ["Our DFT code projects the states on free atoms' orbitals, made orthogonal by Löwdin's method, and our own script averages over energy, so counts and shares are approximate.", "A shell's centre is the mean energy of the middle 80% of its filled states, over all its element's atoms, and its marks are the means around their 10% and 90% points. Its count includes its share of the bonds, so a formally empty shell has one too.", "In our tests against measurement (in arXiv:1505.05245 and arXiv:2007.11150), r²SCAN put the d states of Zn and Cd 1.6 to 3.2 eV too high.", "Energies are from the Fermi level, and states are counted down to −12 eV, or −17 for Zn 3d. A shell may have gaps between its marks, so its centre is a mean and needn't be a level. Weight in a distant band can pull a mark far out, and the centre too.", "Densities of states are of both spins, and are converged to about 5%, except beside narrow peaks and in dips. Those at the Fermi level are averaged over about 0.1 eV, so beside a steep edge they take in its tail.", "These states are calculated without spin–orbit coupling, which would split Au 5d.", "The remaining notes are on the crystal's structure and ground state.", "A non-collinear magnetic order, of which none was calculated, may be lower.", "r²SCAN can give a metal moments that are too large, or that the real one lacks, and can choose the wrong order."], "caution": "Some of these results are doubtful; see the notes after them.", "values": {"filled_shells": {"Mn 3d": {"electrons_per_atom": 5.5, "centre_eV": -3.34, "lower_mark_eV": -5.4, "upper_mark_eV": -1.6}, "Pd 4d": {"electrons_per_atom": 9.5, "centre_eV": -3.37, "lower_mark_eV": -5.7, "upper_mark_eV": -2.0}, "Au 5d": {"electrons_per_atom": 9.7, "centre_eV": -5.39, "lower_mark_eV": -6.8, "upper_mark_eV": -3.1}, "Zn 3d": {"electrons_per_atom": 10.0, "centre_eV": -7.71, "lower_mark_eV": -7.9, "upper_mark_eV": -6.8}}, "states_at_the_fermi_level_per_eV_per_atom": 0.41, "mean_states_per_eV_per_atom_in_ranges_from_the_fermi_level": {"−1.5 to 0 eV": 0.3, "−0.3 to 0 eV": 0.35, "0 to 0.3 eV": 0.39, "0 to 1.5 eV": 0.43}, "shares_at_the_fermi_level_percent": {"Mn 3d": 28, "Pd 4d": 14, "Au 5d": 6, "the rest": 52}, "states_at_the_fermi_level_per_eV_per_atom_of_its_element": {"Mn 3d": 0.45, "Pd 4d": 0.23, "Au 5d": 0.09, "Zn 3d": 0.007}}, "structure": {"cell": {"a": 4.005, "c": 7.527}, "sites": [["Mn", "2a", 0, 0, 0], ["Pd", "2c", 0, 0.5, 0.25], ["Au", "2d", 0, 0.5, 0.75], ["Zn", "2b", 0, 0, 0.5]], "relaxed_in": "r²SCAN", "starting_structure": "a calculated one from the Alexandria database"}, "ground_state": {"method": "r²SCAN", "program": "our DFT code", "energy_above_hull_meV_per_atom": 64, "magnetic_order": "ferromagnetic", "kind_of_order_is_decided_in_this_method": false}, "notes_on_the_results": {"notes": ["Within 1.5 eV of the Fermi level the density of states, per eV and atom and averaged over about 0.1 eV, is highest (0.56) at +0.95 eV. Within 1.5 eV of the Fermi level it is lowest (0.27) at −0.60 eV.", "The rest of the states lies in shells that aren't named, such as most elements' outer s, or in no orbital, as between the atoms. At the Fermi level it is so large that the named shells are a poor description. Most metals' empty p shells aren't projected on, so their neighbours' counts and shares take in part of that weight.", "The remaining notes are on the crystal's structure and ground state.", "The magnetic order is undecided, since the lowest states are too close to rank with confidence."]}, "run_times": {"this_property": ["Our DFT code, r²SCAN single point with density of states (4 atoms, 10×10×10 k-mesh, 19×19×19 k-mesh for the density of states, spin-polarised): 37 s on 16 vCPUs (AMD EPYC)."]}}